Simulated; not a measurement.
{"formula": "Fe2HBr8", "space_group": "C2/m", "property": "magnetic ground state among collinear orders", "method": {"name": "r²SCAN+U+rVV10 (U = 2.5 eV on Fe)", "program": "dft", "known_error": "On oxides and halides with a U in our tests, it told rightly whether a magnet has a net moment or is an antiferromagnet in 158 of 184, missed measured ordered moments by 0.3 μB on average, and gave an order to 10 of 11 that really have none. Its competing phases and elements may have used any of our builds. Put on one zero, their energies agreed within 0.13 meV per atom in nine of ten, but about one magnetic run in fifty ended in another state."}, "notes": ["The moments are spins alone, and a site's is that within a sphere whose radius is about 0.4 of its atom's shortest bond.", "A label such as Br1 counts that element's sites, in the structure's order.", "In our tests on five chlorides and bromides, the gap in r²SCAN with a U was up to 1.5 eV too narrow."], "caution": "Some of these results are doubtful; see the notes after them.", "values": {"magnetic_order": "antiferromagnetic", "kind_of_order_is_decided_in_this_method": true, "net_moment_μB_per_formula_unit": 0.0, "site_moments_μB": {"Fe": [3.77, -3.77], "Br1": [0.05, -0.05], "Br2": [0.12, -0.12], "Br3": [0.04, -0.04]}, "list_of_orders": [{"order": "the ground state's order (spins opposed in all of the Fe–Fe pairs at 4.90 Å and none at 5.83 Å)", "energy_meV_per_magnetic_atom": -3.3}, {"order": "spins opposed in half of the Fe–Fe pairs at 4.90 Å and all at 5.83 Å", "energy_meV_per_magnetic_atom": -3.1}, {"order": "parallel spins", "energy_meV_per_magnetic_atom": 0}, {"order": "spins opposed in none of the Fe–Fe pairs at 4.90 Å and all at 5.83 Å", "energy_meV_per_magnetic_atom": 0.1}]}, "structure": {"cell": {"a": 12.403, "b": 7.879, "c": 6.793, "beta": 99.07}, "sites": [["Fe", "4i", 0.19, 0, 0.7973], ["H", "2a", 0, 0, 0], ["Br", "4i", 0.1307, 0, 0.1242], ["Br", "4i", 0.3766, 0, 0.8389], ["Br", "8j", 0.1202, 0.2474, 0.6429]], "relaxed_in": "r²SCAN+U+rVV10 (U = 2.5 eV on Fe)", "starting_structure": "a calculated one from the Alexandria database"}, "ground_state": {"method": "r²SCAN+U+rVV10", "program": "dft", "energy_above_hull_meV_per_atom": 122}, "notes_on_the_results": {"notes": ["By their coarse meshes of k-points, the list's energies can be several meV off.", "Spins are opposed in all of the Fe–Fe pairs at 4.90 Å and in none at 5.70 Å. The spins form alternating (010) layers, 3.9 Å apart.", "This is the lowest state found from 19 collinear starts. The list's distances and energies, per Fe, are from rougher runs with fewer k-points, on the structure relaxed from parallel spins. With the two compared states relaxed and with the full k-points, this state lies 4.4 meV per Fe below parallel spins. The list leaves out further states, from +0.7 up.", "The electrons with a U may settle in several states, and this is the lowest that a search found in this cell."]}}